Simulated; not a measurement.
{"formula": "Cu5PdS4", "space_group": "Pmmn", "property": "plasma frequency and Fermi velocity", "method": {"name": "r²SCAN", "program": "The DFT code and BoltzTraP2 26.3.1", "known_error": "In our tests on 28 metals, its plasma frequencies missed the measured ones by 13% in the median and were mostly too high, most of all in the magnets Fe and FeSn, at 1.7 and 2.6 times the measured."}, "notes": ["BoltzTraP2 interpolated the bands from 798 irreducible k-points. The sums over the Fermi surface are at 300 K, without spin–orbit coupling. The plasma frequency is Drude's, unscreened. All electrons are taken to have one mean free path λ, which isn't calculated. Correlations that make electrons heavier are left out."], "values": {"plasma_frequency_eV": 2.87, "rms_fermi_velocity_1e5_m_per_s": 3.24, "resistivity_times_mean_free_path_1e-16_ohm_m2": 19.9, "lowest_plasma_frequency_eV": 2.55, "highest_plasma_frequency_eV": 3.19, "resistivity_times_mean_free_path_along_best_axis_1e-16_ohm_m2": 15.8, "resistivity_times_mean_free_path_along_worst_axis_1e-16_ohm_m2": 24.9}, "structure": {"origin_choice": 2, "cell": {"a": 7.304, "b": 8.234, "c": 5.266}, "sites": [["Cu", "2a", 0.25, 0.25, 0.2386], ["Cu", "8g", 0.0577, 0.5773, 0.2781], ["Pd", "2b", 0.25, 0.75, 0.6357], ["S", "4e", 0.25, 0.0411, 0.5597], ["S", "4f", 0.5139, 0.25, 0.0367]], "relaxed_in": "r²SCAN", "starting_structure": "a calculated one from the Alexandria database"}, "ground_state": {"method": "r²SCAN", "program": "dft", "energy_above_hull_meV_per_atom": 90, "magnetic_order": "none"}, "notes_on_the_results": {"notes": ["The plasma frequency is 3.19 eV along a, 2.83 along b and 2.55 along c, with a root mean square of 2.87. On their own k-mesh, these sums have 0.48 states per eV and atom at the Fermi level.", "The resistivity times λ is 15.8 × 10⁻¹⁶ Ω m² along a, 21.0 along b and 24.9 along c, with a harmonic mean of 19.9."]}, "run_times": {"this_property": ["r²SCAN single point with band energies, 8 runs (20 atoms, 144 k-points): from 28 s (bands at 54 k-points) to 1.8 min (bands at 320 k-points) on 16 vCPUs (Intel Xeon), summing to 8.7 min.", "BoltzTraP2, band interpolation and Boltzmann transport, 4 runs (20 atoms, 8 bands): from 3 s (54 irreducible k-points) to 5 s (798 irreducible k-points) on 4 vCPUs (AMD EPYC), summing to 15 s.", "Together these used 2.3 vCPU-hours."]}}